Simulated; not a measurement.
{"formula": "Zn5GaAl6", "space_group": "C2/m", "property": "plasma frequency and Fermi velocity", "method": {"name": "r²SCAN", "program": "The DFT code and BoltzTraP2 26.3.1", "known_error": "In our tests on 28 metals, its plasma frequencies missed the measured ones by 13% in the median and were mostly too high, most of all in the magnets Fe and FeSn, at 1.7 and 2.6 times the measured."}, "notes": ["The sums over the Fermi surface are at 300 K, without spin–orbit coupling. The plasma frequency is Drude's, unscreened. All electrons are taken to have one mean free path λ, which isn't calculated. Correlations that make electrons heavier are left out."], "caution": "Some of these results are doubtful; see the notes after them.", "values": {"plasma_frequency_eV": 10.08, "rms_fermi_velocity_1e5_m_per_s": 13.6, "resistivity_times_mean_free_path_1e-16_ohm_m2": 6.98, "lowest_plasma_frequency_eV": 9.99, "highest_plasma_frequency_eV": 10.23, "resistivity_times_mean_free_path_along_best_axis_1e-16_ohm_m2": 6.8, "resistivity_times_mean_free_path_along_worst_axis_1e-16_ohm_m2": 7.1}, "structure": {"cell": {"a": 4.9, "b": 8.483, "c": 9.062, "beta": 100.24}, "sites": [["Zn", "2a", 0, 0, 0], ["Zn", "4g", 0, 0.3341, 0], ["Zn", "4h", 0, 0.1665, 0.5], ["Ga", "2d", 0, 0.5, 0.5], ["Al", "4i", 0.248, 0, 0.7519], ["Al", "8j", 0.2484, 0.1678, 0.2482]], "relaxed_in": "r²SCAN", "starting_structure": "a calculated one from the Alexandria database"}, "ground_state": {"method": "r²SCAN", "program": "dft", "energy_above_hull_meV_per_atom": 43, "magnetic_order": "none"}, "notes_on_the_results": {"notes": ["The plasma frequency is 10.23 eV at 3° from c, 10.02 along b and 9.99 at 3° from the normal to the bc plane, with a root mean square of 10.08. On their own k-mesh, these sums have 0.32 states per eV and atom at the Fermi level.", "The resistivity times λ is 6.80 × 10⁻¹⁶ Ω m² at 3° from c, 7.04 along b and 7.10 at 3° from the normal to the bc plane, with a harmonic mean of 6.98.", "A check of the slopes at some points suggests that the interpolation makes the plasma frequency about 3% too low."]}, "run_times": {"this_property": ["r²SCAN single point with band energies, 22 runs (12 atoms, 256 k-points): from 8 s (bands at 141 k-points) to 41 s (bands at 1,946 k-points) on 16 vCPUs (AMD EPYC), summing to 9.1 min.", "BoltzTraP2, band interpolation and Boltzmann transport, 4 runs (12 atoms): from 14 s (8 bands, 141 irreducible k-points) to 48 s (9 bands, 2,458 irreducible k-points) on 4 vCPUs (AMD EPYC), summing to 1.7 min.", "BoltzTraP2, band interpolation and Boltzmann transport, 2 runs (12 atoms, 9 bands): 2.7 min (7,456 irreducible k-points) and 17 min (15,571 irreducible k-points) on 32 vCPUs.", "Together these used 13 vCPU-hours."]}}